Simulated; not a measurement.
{"formula": "Mg3Cd", "space_group": "P6_3/mmc", "property": "Seebeck coefficient against doping and temperature", "of": {"carriers": "electrons"}, "method": {"name": "Boltzmann equation at a constant relaxation time, on HSE06's bands with spin–orbit coupling, as our own script fitted them to its levels and r²SCAN's", "program": "The DFT code and BoltzTraP2 26.3.1", "known_error": "In our tests on five undoped semimetals at 300 K, it had the wrong sign in two, and missed the measured coefficients by 8 to 79 μV/K, while it gave another, Fe₂VAl, a false gap of about 1 eV. In later tests with the DFT code on ScAs and WSi₂, whose bands overlap by over 1 eV, it had the right signs, and missed their small coefficients by up to 7 μV/K. Our only test on a doped crystal whose bands overlap by over 0.1 eV in r²SCAN was Cu₃SbSe₄, which is really a semiconductor, and there it missed measured coefficients by up to 370 μV/K."}, "notes": ["Each mass is that of one parabolic band with as many electrons and the same conductivity or Seebeck coefficient. Those are of the electrons alone, and count the undoped crystal's own among them.", "The values without an axis are for grains of all orientations side by side.", "While one sign of carrier conducts, the coefficient depends on how the relaxation time changes with energy, and not on its length. The second set of values has scattering in proportion to the density of states, which in doped crystals missed measurements by more, nearly always falling short, and sometimes had the wrong sign. Among undoped semimetals it had the measured sign in CoSi, NbP, NbAs, TaAs and ScAs, but on r²SCAN's bands not in Fe₂VAl.", "Doping only moves the Fermi level in the static crystal's bands, which is crude at 10²¹ per cm³. Phonon drag and polarons are left out, and whether the crystal can be so doped or so heated isn't calculated."], "caution": "Some of these results are doubtful; see the notes after them.", "structure": {"cell": {"a": 6.295, "c": 4.978}, "sites": [["Mg", "6h", 0.8314, 0.6628, 0.25], ["Cd", "2c", "1/3", "2/3", 0.25]], "relaxed_in": "r²SCAN", "starting_structure": "a calculated one from the Materials Project"}, "values": {"seebeck_coefficient_microvolt_per_K": null}, "ground_state": {"method": "r²SCAN", "program": "dft", "energy_above_hull_meV_per_atom": 0, "magnetic_order": "none"}, "notes_on_the_results": {"notes": ["The fit to HSE06's levels misses by more than our check allows. The interpolation misses further points by about 16 meV and puts a band edge 112 meV beyond every calculated level, which is more than our check allows. So the figures are only a guide, and aren't counted as this crystal's values.", "The bands are r²SCAN's, corrected by a fit to HSE06's own levels at 63 k-points. Near the edges the fit misses a point that is left out of it by about 32 meV, on average.", "The bands have an overlap of 2.01 eV, against an overlap of 1.93 eV in r²SCAN with spin–orbit coupling. A narrow gap or an overlap can change much with the method, and these results with it.", "Within 0.3 eV of their bottom, the conduction bands have minima at a point near k = (0, 0, 0.46) (2 valleys) and at A (one valley, 0.04 eV higher). Here k is in the reciprocal axes of the conventional cell. Valleys with a barrier of under 15 meV between them count as one.", "BoltzTraP2 interpolated the bands from 667 k-points that symmetry leaves distinct, and misses further points in and around the overlap by about 16 meV.", "If the real crystal has a gap, even HSE06 may leave it too narrow or closed, since the structure was relaxed without one, which can move the bonds that set it.", "The undoped crystal's own electrons and holes change the coefficient by 10 μV/K or more up to 10²¹ per cm³ at 300 K, up to 10²¹ at 600 K and up to 10²¹ at 900 K, and the second set's often at heavier doping and lower temperature too. Those values, of which some even have their sign reversed, hang on the overlap, and on giving electrons and holes the same relaxation time.", "The undoped values hang on the overlap, and the coefficient above all on the assumption that electrons and holes have the same relaxation time. At 300 K the two sets disagree even in its sign, so the bands alone don't settle it.", "The highest power factor is sought among the dopings of 10¹⁷ to 10²¹ per cm³ that give the coefficient the carriers' own sign, and leave the Fermi level within 0.5 eV of the overlap. At 300, 600 and 900 K it is still rising at one of those limits. At 300, 600 and 900 K its coefficient is under 100 μV/K in size, so the carriers' own conduction of heat would leave a poor thermoelectric."]}, "run_times": {"this_property": ["r²SCAN+SOC single point with band energies, 10 runs (8 atoms, 441 k-points): from 8 s (bands at 27 k-points) to 28 s (bands at 124 k-points) on 16 vCPUs, summing to 3.0 min.", "Gaussian-process model of a hybrid's correction to the bands, 5 runs: 2 s each on 4 vCPUs (AMD EPYC), summing to 10 s.", "HSE06+SOC single point with band energies, 4 runs (8 atoms, 36 k-points, light settings): from 77 s (bands at 12 k-points) to 1.7 min (bands at 18 k-points) on 16 vCPUs (AMD EPYC), summing to 6.1 min.", "BoltzTraP2, band interpolation and Boltzmann transport (8 atoms, 12 bands, 667 irreducible k-points): 31 s on 4 vCPUs (AMD EPYC).", "BoltzTraP2, band interpolation and search for valleys (8 atoms, 12 bands, 667 irreducible k-points): 24 s on 4 vCPUs (AMD EPYC).", "Together these used 2.5 vCPU-hours."]}}